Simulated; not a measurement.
{"formula": "TaRhSi", "space_group": "Pnma", "property": "relaxed structure and formation energy", "method": {"name": "r²SCAN", "program": "dft", "known_error": "On alloys and other crystals with few anions or none in our tests, it missed measured formation enthalpies by 0.05 eV per atom and volumes by 1.5% on average."}, "notes": ["A learned potential took the relaxation's first steps, and DFT finished it. No distortion of lower symmetry was looked for, except any that an order of spins or orbitals brings, so the crystal may be unstable against one.", "The values with spin–orbit coupling rest on a further run, with no atom moved. All the others leave it out.", "The hull is built from a list of measured and predicted phases of these elements, in the same method. Most of those were relaxed by a learned potential and then loosely by DFT, which in a few left the potential's cell as it was.", "In our tests the cohesive energies of 22 transition metals missed by 0.4 eV per atom on average, and a compound carries its elements' errors in proportion.", "The states at the Fermi level are averaged over about 0.1 eV.", "The formation energy is relative to bcc Ta, fcc Rh and diamond Si.", "Our list of phases has no other structure of this formula, so none was compared."], "structure": {"cell": {"a": 6.378, "b": 3.738, "c": 7.292}, "sites": [["Ta", "4c", 0.0254, 0.25, 0.1728], ["Rh", "4c", 0.1443, 0.25, 0.564], ["Si", "4c", 0.2679, 0.25, 0.8755]], "relaxed_in": "r²SCAN", "before_relaxation": {"source": "a measured one from the Crystallography Open Database", "space_group": "Pnma", "cell": {"a": 6.366, "b": 3.747, "c": 7.298}, "sites": [["Ta", "4c", 0.0263, 0.25, 0.1728], ["Rh", "4c", 0.1473, 0.25, 0.5659], ["Si", "4c", 0.2788, 0.25, 0.8655]]}}, "values": {"formation_energy_eV_per_atom": -0.89, "energy_above_hull_meV_per_atom": 0, "cohesive_energy_eV_per_atom": 6.91, "band_gap_eV": 0.0, "states_at_fermi_level_per_eV_per_atom": 0.17, "unenhanced_sommerfeld_coefficient_mJ_per_K2_per_mol_of_atoms": 0.4, "density_g_per_cm3": 11.92, "volume_Å3_per_atom": 14.49, "magnetic_order": "none", "formation_energy_with_spin_orbit_eV_per_atom": -0.888, "band_gap_with_spin_orbit_eV": 0.0, "states_at_fermi_level_with_spin_orbit_per_eV_per_atom": 0.18, "dimensions_of_bonding": 3, "is_polar": false, "nearest_neighbours_Å": {"Rh–Si": 2.39, "Ta–Si": 2.66}, "neighbours": {"Ta": "5 Si (1 at 2.66, 2 at 2.67 and 2 at 2.72 Å), 6 Rh at 2.89 to 2.98 Å and 4 Ta (2 at 3.15 and 2 at 3.38 Å)", "Rh": "4 Si (2 at 2.39, 1 at 2.40 and 1 at 2.44 Å), 2 Rh at 2.78 Å and 6 Ta at 2.89 to 2.98 Å [distorted cuboctahedron]", "Si": "4 Rh (2 at 2.39, 1 at 2.40 and 1 at 2.44 Å) and 5 Ta (1 at 2.66, 2 at 2.67 and 2 at 2.72 Å)"}, "shortest_distances_of_other_pairs_Å": {"Si–Si": 3.68}, "lowest_mixture_of_other_formulas": [{"formula": "Ta5Si3", "space_group": "I4/mcm", "share_of_atoms": 0.46, "formation_energy_eV_per_atom": -0.669, "structure_is_from": "the Materials Project"}, {"formula": "Rh3Si2", "space_group": "P-3m1", "share_of_atoms": 0.402, "formation_energy_eV_per_atom": -0.858, "structure_is_from": "the Materials Project"}, {"formula": "TaRh2", "space_group": "I4_1/amd", "share_of_atoms": 0.138, "formation_energy_eV_per_atom": -0.633, "structure_is_from": "our own calculations"}], "energy_above_that_mixture_meV_per_atom": -150}, "measured": ["Measured at an unlisted temperature: a = 6.366 Å, b = 3.747 Å and c = 7.298 Å (Yashiro et al., Journal of Alloys and Compounds 309, 51, 2000; COD 1522285). The relaxed volume is 0.1% smaller. In the measured cell, the relaxed fractional coordinates put every atom within 0.11 Å of its measured place.", "Measured: volume 14.51 Å³/atom (diffraction)."], "notes_on_the_results": {"notes": ["The relaxed crystal is itself among the listed phases, one from the Materials Project, and the Materials Project or the COD lists a sample in its space group.", "No lower state came from starting with parallel spins.", "It has no gap, as the valence and conduction bands overlap, by at least 0.49 eV.", "With spin–orbit coupling it has no gap, as the valence and conduction bands overlap by at least 0.45 eV. Without it there is none, as they overlap by at least 0.49 eV. The two overlaps come from different k-points, so a change in them needn't all be the coupling's."]}, "run_times": {"relaxation_and_ground_state": ["r²SCAN single point, 5 runs (12 atoms): from 6 s (200 k-points, light settings) to 34 s (200 k-points, spin-polarised, light settings) on 4 vCPUs (AMD EPYC), summing to 85 s.", "r²SCAN relaxation (12 atoms, 224 k-points, 7 steps): 31 s on 16 vCPUs (AMD EPYC).", "r²SCAN single point with band energies, 2 runs (12 atoms, 270 k-points): 13 s (bands at 246 k-points) and 28 s (bands at 717 k-points) on 16 vCPUs (AMD EPYC).", "r²SCAN single point with band energies, 2 runs (12 atoms, 270 k-points): 10 s (bands at 10 k-points) and 11 s (bands at 14 k-points) on 4 vCPUs (AMD EPYC).", "r²SCAN single point with density of states (12 atoms, 108 k-points, 864-point k-mesh for the density of states): 7 s on 16 vCPUs (AMD EPYC).", "r²SCAN+SOC single point with density of states (12 atoms, 108 k-points, 864-point k-mesh for the density of states): 2.6 min on 16 vCPUs (AMD EPYC).", "r²SCAN+SOC single point with band energies (12 atoms, 108 k-points, bands at 14 k-points): 30 s on 16 vCPUs (AMD EPYC).", "Together these used 77 vCPU-minutes."]}}